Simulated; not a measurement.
{"formula": "PaH3", "space_group": "Pm-3n", "property": "relaxed structure and formation energy", "method": {"name": "r²SCAN", "program": "dft", "known_error": "On compounds of Pa to Cm in our tests, with or without rVV10, it missed over 50 measured formation enthalpies by 0.07 to 0.08 eV per atom and 147 volumes by 2.2% on average."}, "notes": ["A learned potential took the relaxation's first steps, and DFT finished it. No distortion of lower symmetry was looked for, except any that an order of spins or orbitals brings, so the crystal may be unstable against one.", "The values with spin–orbit coupling rest on a further run, with no atom moved and the spins started along c. All the others leave it out. With Pa to Cm we haven't tested the coupling's effect on the formation energy against measurement, and it can differ much between functionals and between programs.", "The hull is built from a list of measured and predicted phases of these elements, in the same method. Most of those were relaxed by a learned potential and then loosely by DFT, which in a few left the potential's cell as it was.", "In our tests the cohesive energies of Th to Cm missed by up to 1 eV per atom.", "The states at the Fermi level are averaged over about 0.1 eV.", "The formation energy leaves out zero-point energy, which matters with so much hydrogen.", "A label such as Pa1 counts that element's sites, in the structure's order.", "The formation energy is relative to tetragonal Pa and H₂ molecules.", "Few compounds of Pa have been made, so a missing competing phase is likelier than usual.", "The relaxed crystal is itself among the listed phases, one from the Materials Project.", "A partly filled 5f shell has several states in r²SCAN, and a calculation can end in one that is up to 0.1 eV per atom above the lowest, with another gap and another ranking of the magnetic orders. In our tests, r²SCAN's volumes for metals with moments on uranium, plutonium or americium ran from 6% too small to 15% too large.", "Protactinium has no stable isotope, so this crystal is radioactive.", "DFT can miss strong correlation in the 5f bands of protactinium, so the real states at the Fermi level may be quite different.", "r²SCAN can give a metal moments that are too large, or that the real one lacks, and can choose the wrong order."], "caution": "Some of these results are doubtful; see the notes after them.", "values": {"formation_energy_eV_per_atom": -0.413, "energy_above_hull_meV_per_atom": 0, "cohesive_energy_eV_per_atom": 3.76, "band_gap_eV": 0.0, "states_at_fermi_level_per_eV_per_atom": 0.78, "unenhanced_sommerfeld_coefficient_mJ_per_K2_per_mol_of_atoms": 1.83, "density_g_per_cm3": 10.29, "volume_Å3_per_atom": 9.45, "magnetic_order": "ferromagnetic", "kind_of_order_is_decided_in_this_method": true, "net_moment_μB_per_formula_unit": 1.63, "formation_energy_with_spin_orbit_eV_per_atom": -0.416, "band_gap_with_spin_orbit_eV": 0.0, "states_at_fermi_level_with_spin_orbit_per_eV_per_atom": 0.79, "dimensions_of_bonding": 3, "is_polar": false, "nearest_neighbours_Å": {"H–H": 2.07, "Pa–H": 2.28}, "neighbours": {"Pa1": "12 H at 2.28 Å and 12 Pa at 3.75 Å [PaH₁₂ icosahedron]", "Pa2": "12 H (4 at 2.35 and 8 at 2.37 Å) and 6 Pa (2 at 3.36 and 4 at 3.75 Å) [distorted PaH₁₂ cuboctahedron]", "H": "1 H at 2.07 Å and 4 Pa (1 at 2.28, 1 at 2.35 and 2 at 2.37 Å)"}, "lowest_mixture_of_other_formulas": [{"formula": "Pa2H5", "space_group": "Ibam", "share_of_atoms": 0.525, "formation_energy_eV_per_atom": -0.368, "structure_is_from": "Alexandria"}, {"formula": "Pa4H15", "space_group": "I-43d", "share_of_atoms": 0.475, "formation_energy_eV_per_atom": -0.402, "structure_is_by_analogy": true}], "energy_above_that_mixture_meV_per_atom": -29}, "measured": ["Measured on PaH3 (β (β-W type), Pm-3n): density 10.58 g/cm³."], "structure": {"cell": {"a": 6.711}, "sites": [["Pa", "2a", 0, 0, 0], ["Pa", "6c", 0.25, 0, 0.5], ["H", "24k", 0, 0.1544, 0.303]], "relaxed_in": "r²SCAN", "before_relaxation": {"source": "a calculated one from the Materials Project", "space_group": "Pm-3n", "cell": {"a": 6.714}, "sites": [["Pa", "2a", 0, 0, 0], ["Pa", "6c", 0.25, 0, 0.5], ["H", "24k", 0, 0.1547, 0.3036]]}}, "notes_on_the_results": {"notes": ["Through its 12 H, Pa1 shares faces with 12 Pa. Through its 12 H, Pa2 shares faces with 6 Pa, and edges with 8 Pa.", "Only estimates put some other structures of this formula higher, so one may still be lower. They rest partly on a stored DFT result in the DFT code's r²SCAN, and partly on a structure that a learned potential relaxed, and DFT didn't. Of those with another symmetry than this one, the nearest is in space group P6_3/mmc, and is estimated to lie about 30 meV per atom higher.", "The moments on protactinium are the spins alone, without the orbital moment, which opposes the spin and is usually as large or larger. The real moments on protactinium, and their order, may be quite different, and in many such metals they vanish."]}, "run_times": {"relaxation_and_ground_state": ["The learned potential PET-MAD, first guess at the structure, which DFT may not use (32 atoms): 13 s on 4 vCPUs (AMD EPYC).", "r²SCAN single point, 2 runs (32 atoms): 18 s (256 k-points, light settings) and 29 s (32 k-points, spin-polarised) on 4 vCPUs (AMD EPYC).", "r²SCAN single point, 11 runs (spin-polarised): from 23 s (32 atoms, 256 k-points, light settings) to 17 min (64 atoms, 128 k-points, light settings) on 16 vCPUs (AMD EPYC), summing to 58 min.", "r²SCAN relaxation, 2 runs (32 atoms, 128 k-points, spin-polarised, 6 steps): 69 s to 2.4 min each on 16 vCPUs (AMD EPYC).", "r²SCAN single point with band energies (32 atoms, 500 k-points, bands at 48 k-points, spin-polarised): 55 s on 16 vCPUs (AMD EPYC).", "r²SCAN single point with density of states (32 atoms, 54 k-points, 432-point k-mesh for the density of states, spin-polarised): 26 s on 16 vCPUs (AMD EPYC).", "r²SCAN+SOC single point with density of states (32 atoms, 54 k-points, 432-point k-mesh for the density of states): 9.6 min on 16 vCPUs (AMD EPYC).", "Together these used 20 vCPU-hours."]}}